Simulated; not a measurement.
{"material": "amorphous SiO₂/largely crystalline HfO₂ with an oxide layer of 75% Li and 25% Ba", "family": "dipole layers between amorphous silica and largely crystalline hafnia", "design": {"dopant": "Li", "codopant": "Ba", "share": 25}, "added_cations_1e14_per_cm2": {"Ba": 1.81, "Li": 5.44}, "method": "Learned potentials made this structure. NEP89 quenched the two films, and PET-MAD relaxed them, and then, with every mass set to 25 u, melted the middle of the stack at 5000 K, held it at 3200 K for 4.5 ps, cooled it to 1400 K in 9 ps and then to 100 K, and relaxed it. r²SCAN at 500 eV (PAW, Γ point, dipole correction) then relaxed it for up to 12 steps, towards 0.12 eV/Å. Atoms tagged 0 stayed where the potentials put them, and those tagged 2 moved as one body. The undoped stacks' and crystalline oxides' values were calculated beforehand in the DFT code, with the same PAW files. A threshold shift is the vacuum step of a blank, which is the same stack with a layer of HfO₂, less this stack's.", "check_against_measurements": "This method missed its check: for six elements, differences between mean shifts were 0.32 V off, where 0.25 was allowed and predicting no change gives 0.44. That supports a large change's direction, and not its size. The other quantities are unchecked. No measured shift was compared for Ba. No measured shift was compared for Li.", "limits": "There is no silicon channel, gate metal or fixed charge, and the layer was put at the interface by hand. The potentials have no explicit long-range electrostatics. PET-MAD's energies favour large dipoles more than r²SCAN's do, so it probably exaggerates differences between layers. The slab's free faces can set its gap. The melt's height is fixed by an assumed volume for each oxide, which the added thickness mostly repeats.", "note": "This is one small glass. Its step scatters from glass to glass by 0.6 to 1.2 V, depending on the layer, so only the mean of many is a prediction. A state's shares are as the DFT code divides it among the atoms, and another division would give other shares.", "zero_of_the_shifts": "The blank only adds HfO₂ to HfO₂, which should shift nothing, yet its vacuum step lies 0.26 ± 0.05 V from that of the stack with no layer, for an unknown cause. So the zero of these shifts is unsure by about that much, and those from the blank were mostly more negative than the measured ones.", "threshold_shift_of_all_cells_V": {"mean": -1.077, "standard_error": 0.077, "cells": 126, "mean_from_the_stack_with_no_layer": -0.805}, "r2SCAN": {"vacuum_step_hafnia_less_silica_eV": 0.81, "slab_gap_eV": 3.613, "highest_filled_state_shares": {"Si": 0.0, "O": 0.95, "Hf": 0.05, "Li": 0.0, "Ba": 0.0}, "lowest_empty_state_shares": {"Si": 0.24, "O": 0.71, "Hf": 0.0, "Li": 0.04, "Ba": 0.01}, "threshold_shift_V": -2.892, "largest_force_left_eV_per_angstrom": 0.073, "dopants": {"Ba": {"effective_coordination_number": 5.32, "oxygen_bond_angstrom": 2.713, "share_of_its_oxygens_on_Si": 0.77, "share_of_its_oxygens_on_Hf": 0.38}, "Li": {"effective_coordination_number": 3.32, "oxygen_bond_angstrom": 1.973, "share_of_its_oxygens_on_Si": 0.62, "share_of_its_oxygens_on_Hf": 0.52}}, "Si_O_Si_bridges": 42, "oxygens_on_one_Si": 12, "O_O_bonds": 0}, "structure_from_the_learned_potentials": {"cell_angstrom": [10.5, 10.5, 28.0], "elements": "Si Si Si O O Si O Si O O O O O Si O Si O Si O O O Si O O Si O O O O O Si Si Si O Si Si O Si O O O O Si O Si O O O O O Si Si O O O Si Si O O O Si O O Si O O O O O O O O Hf O O O Hf O O O O O O O O O O O Hf Hf O O O O Hf O Hf Hf Hf Hf Hf O O O O Hf O Hf O Hf Hf O O O O Hf O O Hf O Hf Hf Hf O O Hf Hf O Hf Hf O O O O Hf O O O O O O O O O Li Ba Li Li O O O Ba O O Li Li Li", "tags": "1000001001111010101000100000111111001100000110100011111111101111011010001222122122122221111112211121212112121222112111222112211122122121112212211111111111111", "positions_angstrom": [[4.916, 9.507, 12.436], [4.351, 6.326, 8.924], [2.448, 8.462, 8.076], [2.838, 4.144, 6.236], [7.627, 9.33, 5.378], [5.653, 1.527, 7.825], [5.318, 0.555, 9.044], [7.677, 0.293, 6.072], [6.146, 0.677, 6.506], [8.15, 7.394, 12.655], [5.557, 8.055, 12.736], [4.09, 6.127, 10.517], [1.289, 0.235, 13.908], [7.079, 5.138, 6.178], [8.265, 2.437, 12.124], [1.261, 4.443, 6.485], [1.993, 3.452, 10.257], [0.442, 7.311, 6.426], [3.598, 0.656, 15.206], [1.574, 8.473, 6.692], [0.241, 3.421, 5.684], [9.214, 2.897, 6.001], [4.523, 7.178, 16.859], [8.537, 1.519, 5.342], [8.112, 7.9, 6.008], [5.745, 7.101, 8.766], [7.882, 7.853, 7.629], [10.353, 6.924, 7.877], [9.936, 3.655, 10.322], [2.457, 2.28, 12.644], [0.271, 7.237, 9.45], [9.429, 2.273, 11.067], [8.292, 7.764, 11.072], [0.861, 5.876, 10.15], [7.291, 6.694, 8.618], [4.309, 4.074, 6.914], [4.617, 9.453, 10.792], [6.856, 7.713, 13.69], [3.362, 9.729, 8.424], [4.557, 2.524, 7.226], [8.149, 4.062, 5.616], [8.451, 0.153, 7.49], [8.473, 1.536, 8.358], [9.869, 7.895, 10.61], [3.977, 10.47, 9.733], [7.405, 5.312, 7.77], [1.496, 8.302, 9.382], [3.285, 7.091, 7.99], [7.002, 2.208, 8.428], [9.685, 7.836, 5.574], [2.732, 10.056, 14.388], [3.128, 8.031, 16.689], [7.885, 6.51, 10.083], [7.184, 9.022, 14.576], [0.05, 10.18, 16.824], [1.02, 1.7, 13.17], [4.248, 5.037, 11.862], [9.029, 1.26, 9.83], [0.186, 2.715, 14.039], [4.376, 4.826, 8.349], [2.993, 2.579, 11.153], [6.549, 6.559, 14.733], [4.349, 3.457, 11.236], [0.773, 4.293, 9.692], [0.984, 4.418, 8.105], [3.138, 1.16, 10.363], [2.817, 5.354, 12.503], [9.368, 2.627, 7.598], [0.169, 1.415, 11.768], [7.318, 6.586, 5.443], [1.026, 5.926, 5.848], [5.529, 4.662, 5.988], [1.042, 10.034, 18.521], [3.679, 6.458, 20.836], [6.166, 1.212, 22.595], [3.679, 9.958, 20.838], [8.871, 4.435, 17.211], [6.208, 6.459, 20.638], [0.961, 6.454, 20.659], [7.964, 2.604, 17.899], [6.165, 4.71, 22.593], [3.366, 1.204, 22.656], [5.176, 1.213, 18.928], [8.606, 8.206, 22.658], [0.92, 4.705, 22.615], [6.166, 8.215, 22.588], [8.935, 2.951, 20.844], [8.079, 1.116, 15.306], [6.166, 3.187, 18.37], [3.652, 4.993, 17.15], [4.787, 4.739, 19.028], [5.098, 8.196, 19.121], [5.471, 2.247, 16.625], [6.208, 9.965, 20.634], [2.217, 6.456, 22.239], [8.115, 10.343, 18.088], [0.694, 6.297, 18.449], [6.094, 6.474, 18.441], [10.053, 1.203, 21.139], [9.182, 1.152, 17.073], [7.458, 9.956, 22.223], [3.843, 4.785, 15.194], [0.962, 9.956, 20.658], [9.99, 6.076, 16.889], [2.974, 3.006, 17.168], [2.217, 2.954, 22.238], [7.209, 7.93, 17.711], [10.05, 4.703, 21.141], [5.458, 10.153, 16.707], [7.458, 6.456, 22.226], [2.217, 9.956, 22.239], [8.935, 9.954, 20.842], [2.12, 4.836, 18.57], [2.326, 1.14, 18.618], [6.21, 2.954, 20.636], [1.258, 2.954, 18.51], [7.492, 5.0, 18.612], [10.194, 4.594, 19.042], [7.458, 2.953, 22.225], [3.366, 8.206, 22.655], [4.797, 4.708, 21.119], [3.858, 1.095, 17.257], [5.927, 4.613, 14.831], [0.963, 2.95, 20.657], [3.681, 2.957, 20.84], [6.31, 9.733, 18.475], [6.091, 0.97, 15.016], [3.392, 9.619, 12.973], [4.796, 8.209, 21.117], [4.798, 1.208, 21.119], [6.082, 2.721, 14.098], [0.922, 8.207, 22.616], [8.604, 4.703, 22.657], [0.024, 8.216, 18.931], [10.051, 8.206, 21.141], [7.966, 4.271, 15.45], [10.337, 1.225, 18.988], [7.6, 9.151, 10.819], [0.922, 1.207, 22.616], [8.608, 1.202, 22.657], [10.418, 2.966, 16.96], [8.936, 6.455, 20.847], [3.364, 4.707, 22.654], [5.727, 4.862, 16.913], [9.005, 8.582, 17.57], [8.8, 10.281, 13.089], [6.521, 9.541, 9.501], [2.346, 6.609, 11.271], [5.576, 5.061, 12.735], [2.71, 8.633, 15.208], [2.834, 9.309, 17.67], [1.358, 4.947, 14.531], [5.763, 0.237, 13.033], [2.138, 6.736, 16.95], [6.372, 2.992, 12.264], [6.237, 8.121, 16.039], [8.605, 2.911, 14.212]]}, "structure_after_r2SCAN": {"cell_angstrom": [10.5, 10.5, 28.0], "elements": "Si Si Si O O Si O Si O O O O O Si O Si O Si O O O Si O O Si O O O O O Si Si Si O Si Si O Si O O O O Si O Si O O O O O Si Si O O O Si Si O O O Si O O Si O O O O O O O O Hf O O O Hf O O O O O O O O O O O Hf Hf O O O O Hf O Hf Hf Hf Hf Hf O O O O Hf O Hf O Hf Hf O O O O Hf O O Hf O Hf Hf Hf O O Hf Hf O Hf Hf O O O O Hf O O O O O O O O O Li Ba Li Li O O O Ba O O Li Li Li", "tags": "1000001001111010101000100000111111001100000110100011111111101111011010001222122122122221111112211121212112121222112111222112211122122121112212211111111111111", "positions_angstrom": [[4.866, 9.478, 12.421], [4.351, 6.326, 8.924], [2.448, 8.462, 8.076], [2.838, 4.144, 6.236], [7.627, 9.33, 5.378], [5.653, 1.527, 7.825], [5.288, 0.583, 9.052], [7.677, 0.293, 6.072], [6.146, 0.677, 6.506], [8.124, 7.315, 12.643], [5.535, 8.037, 12.68], [4.04, 6.147, 10.5], [1.186, 0.191, 13.786], [7.079, 5.138, 6.178], [8.206, 2.468, 12.089], [1.261, 4.443, 6.485], [1.928, 3.406, 10.234], [0.442, 7.311, 6.426], [3.443, 0.668, 15.108], [1.574, 8.473, 6.692], [0.241, 3.421, 5.684], [9.214, 2.897, 6.001], [4.373, 7.225, 16.747], [8.537, 1.519, 5.342], [8.112, 7.9, 6.008], [5.745, 7.101, 8.766], [7.882, 7.853, 7.629], [10.353, 6.924, 7.877], [9.88, 3.686, 10.303], [2.401, 2.281, 12.644], [0.266, 7.236, 9.453], [9.382, 2.296, 11.05], [8.295, 7.741, 11.082], [0.848, 5.87, 10.139], [7.291, 6.694, 8.618], [4.309, 4.074, 6.914], [4.62, 9.454, 10.759], [6.818, 7.674, 13.657], [3.362, 9.729, 8.424], [4.557, 2.524, 7.226], [8.149, 4.062, 5.616], [8.451, 0.153, 7.49], [8.473, 1.536, 8.358], [9.873, 7.881, 10.621], [3.948, 10.487, 9.732], [7.405, 5.312, 7.77], [1.497, 8.296, 9.38], [3.285, 7.091, 7.99], [7.002, 2.208, 8.428], [9.685, 7.836, 5.574], [2.625, 10.039, 14.296], [2.975, 8.061, 16.603], [7.902, 6.5, 10.068], [7.169, 8.979, 14.526], [-0.102, 10.234, 16.702], [0.952, 1.693, 13.123], [4.161, 5.04, 11.835], [9.013, 1.266, 9.823], [0.086, 2.679, 13.991], [4.376, 4.826, 8.349], [2.938, 2.576, 11.155], [6.428, 6.549, 14.697], [4.282, 3.467, 11.194], [0.738, 4.292, 9.687], [0.984, 4.418, 8.105], [3.091, 1.148, 10.373], [2.714, 5.332, 12.44], [9.368, 2.627, 7.598], [0.132, 1.444, 11.708], [7.318, 6.586, 5.443], [1.026, 5.926, 5.848], [5.529, 4.662, 5.988], [0.868, 10.065, 18.416], [3.481, 6.5, 20.729], [5.968, 1.253, 22.488], [3.481, 9.999, 20.73], [8.712, 4.466, 17.137], [6.011, 6.5, 20.531], [0.764, 6.496, 20.552], [7.782, 2.636, 17.809], [5.967, 4.751, 22.485], [3.169, 1.246, 22.549], [4.99, 1.24, 18.814], [8.408, 8.247, 22.551], [0.723, 4.746, 22.508], [5.968, 8.256, 22.481], [8.738, 2.993, 20.736], [7.932, 1.168, 15.224], [6.0, 3.235, 18.293], [3.475, 5.025, 17.066], [4.594, 4.779, 18.928], [4.905, 8.243, 19.007], [5.29, 2.306, 16.522], [6.01, 10.006, 20.527], [2.02, 6.497, 22.132], [7.943, 10.368, 17.986], [0.518, 6.334, 18.346], [5.914, 6.524, 18.349], [9.855, 1.244, 21.031], [9.022, 1.19, 17.012], [7.261, 9.998, 22.116], [3.679, 4.799, 15.114], [0.765, 9.998, 20.55], [9.868, 6.07, 16.746], [2.79, 3.039, 17.068], [2.02, 2.995, 22.131], [7.044, 7.964, 17.633], [9.852, 4.744, 21.034], [5.317, 10.195, 16.596], [7.261, 6.497, 22.118], [2.02, 9.997, 22.132], [8.737, 9.995, 20.734], [1.932, 4.865, 18.471], [2.147, 1.176, 18.518], [6.012, 2.996, 20.528], [1.084, 2.988, 18.416], [7.311, 5.033, 18.509], [10.004, 4.64, 18.931], [7.26, 2.994, 22.117], [3.168, 8.247, 22.548], [4.599, 4.749, 21.012], [3.676, 1.141, 17.165], [5.776, 4.616, 14.784], [0.765, 2.991, 20.549], [3.483, 2.998, 20.732], [6.134, 9.774, 18.387], [5.945, 1.042, 14.96], [3.321, 9.574, 12.899], [4.598, 8.251, 21.01], [4.6, 1.249, 21.011], [5.931, 2.752, 13.984], [0.724, 8.248, 22.508], [8.407, 4.744, 22.549], [-0.156, 8.254, 18.801], [9.854, 8.247, 21.034], [7.803, 4.263, 15.377], [10.155, 1.261, 18.874], [7.611, 9.13, 10.837], [0.724, 1.248, 22.508], [8.41, 1.243, 22.55], [10.252, 3.003, 16.858], [8.738, 6.496, 20.739], [3.167, 4.748, 22.546], [5.548, 4.898, 16.833], [8.822, 8.642, 17.462], [8.762, 10.303, 13.148], [6.334, 9.508, 9.725], [2.316, 6.662, 11.287], [5.504, 5.093, 12.672], [2.556, 8.625, 15.107], [2.658, 9.349, 17.556], [1.174, 4.942, 14.504], [5.688, 0.214, 13.01], [1.988, 6.775, 16.88], [6.336, 3.09, 12.205], [6.076, 8.179, 15.965], [8.473, 2.915, 14.165]]}, "run_times": ["melt and quench of 2 cells with the learned potential PET-MAD, 64 runs (157 atoms): 1,957 to 4,808 s each on 4 vCPUs (AMD EPYC, Intel Xeon).", "r²SCAN relaxation, 126 runs (157 atoms): 85 to 944 s each on 16 vCPUs (AMD EPYC, Intel Xeon).", "HSE06 single point, 4 runs (157 atoms): 383 to 562 s each on 16 vCPUs (AMD EPYC)."]}